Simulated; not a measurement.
{"formula": "Ba2Sn3O8", "space_group": "C2/m", "property": "relaxed structure and formation energy", "method": {"name": "r²SCAN", "program": "dft", "known_error": "On oxides and halides in our tests, it missed measured formation enthalpies by 0.07 eV per atom and volumes by 1% on average. Its competing phases and elements may have used any of our builds. Put on one zero, their energies agreed within 0.13 meV per atom in nine of ten, but about one magnetic run in fifty ended in another state."}, "notes": ["A learned potential took the relaxation's first steps, and DFT finished it. No distortion of lower symmetry was looked for, except any that an order of spins or orbitals brings, so the crystal may be unstable against one.", "The values with spin–orbit coupling rest on a further run, with no atom moved. All the others leave it out.", "The hull is built from a list of measured and predicted phases of these elements, in the same method. Most of those were relaxed by a learned potential and then loosely by DFT, which in a few left the potential's cell as it was.", "A label such as Sn1 counts that element's sites, in the structure's order.", "The formation energy is relative to bcc Ba, grey Sn and O₂ molecules.", "The gap in r²SCAN is typically 20 to 30% too narrow, by our tests."], "values": {"formation_energy_eV_per_atom": -2.28, "energy_above_hull_meV_per_atom": 46, "cohesive_energy_eV_per_atom": 5.09, "band_gap_eV": 2.85, "gap_is_direct": false, "least_direct_gap_eV": 3.37, "density_g_per_cm3": 5.98, "volume_Å3_per_atom": 16.22, "magnetic_order": "none", "formation_energy_with_spin_orbit_eV_per_atom": -2.275, "band_gap_with_spin_orbit_eV": 2.85, "least_direct_gap_with_spin_orbit_eV": 3.37, "dimensions_of_bonding": 3, "is_polar": false, "nearest_neighbours_Å": {"Sn–O": 2.05, "Ba–O": 2.57}, "neighbours": {"Ba": "6 O at 2.57 to 2.87 Å [distorted BaO₆ trigonal prism; 1 more O at 3.55 Å]", "Sn1": "6 O (4 at 2.06 and 2 at 2.11 Å) [SnO₆ octahedron, angles 81 to 99°]", "Sn2": "6 O (2 at 2.05, 2 at 2.06 and 2 at 2.21 Å) [SnO₆ octahedron, angles 79 to 101°]", "O1": "3 Sn (1 at 2.11 and 2 at 2.21 Å) and 1 Ba at 2.73 Å", "O2": "2 Sn at 2.06 Å (98° apart) and 1 Ba at 2.58 Å", "O3": "2 Sn at 2.05 and 2.06 Å (103° apart) and 2 Ba at 2.57 and 2.87 Å"}, "shortest_distances_of_other_pairs_Å": {"Sn–Sn": 3.12, "Ba–Sn": 3.8, "Ba–Ba": 3.95}, "lowest_mixture_of_other_formulas": [{"formula": "BaSnO3", "space_group": "Pm-3m", "share_of_atoms": 0.769, "formation_energy_eV_per_atom": -2.463, "structure_is_from": "the Materials Project"}, {"formula": "SnO2", "space_group": "P4_2/mnm", "share_of_atoms": 0.231, "formation_energy_eV_per_atom": -1.869, "structure_is_from": "the Materials Project"}], "energy_above_that_mixture_meV_per_atom": 46}, "structure": {"cell": {"a": 12.628, "b": 6.49, "c": 5.475, "beta": 110.01}, "sites": [["Ba", "4i", 0.2822, 0, 0.832], ["Sn", "2a", 0, 0, 0], ["Sn", "4h", 0, 0.2594, 0.5], ["O", "4i", 0.0914, 0, 0.4031], ["O", "4i", 0.3966, 0, 0.5215], ["O", "8j", 0.0929, 0.2169, 0.8853]], "relaxed_in": "r²SCAN", "before_relaxation": {"source": "a calculated one, made by putting other elements into a structure from the Materials Project or the Crystallography Open Database and relaxing it with the learned potential PET-OMat", "space_group": "C2/m", "cell": {"a": 12.739, "b": 6.578, "c": 5.564, "beta": 110.01}, "sites": [["Ba", "4i", 0.2823, 0, 0.832], ["Sn", "2a", 0, 0, 0], ["Sn", "4h", 0, 0.2595, 0.5], ["O", "4i", 0.0924, 0, 0.4026], ["O", "4i", 0.3955, 0, 0.52], ["O", "8j", 0.0939, 0.2165, 0.8851]]}}, "notes_on_the_results": {"notes": ["Through its 6 O, Ba shares edges with 2 Ba and 3 Sn, and corners with 7 Sn. Through its 6 O, Sn1 shares edges with 2 Ba and 4 Sn, and corners with 6 Ba. Through its 6 O, Sn2 shares edges with 2 Ba and 4 Sn, and corners with 4 Ba.", "Learned potentials relaxed some other structures of this formula and put them higher, and DFT didn't calculate them. The nearest is in space group P6_3mc, and is estimated to lie about 115 meV per atom higher.", "The relaxed crystal is itself among the listed phases, one built by analogy.", "No moments survive from a start with parallel spins.", "The band gap is indirect, from a point near k = (0, 0.53, 0) to Γ. The least direct gap lies at a point near k = (0.11, 0, −0.02). Here k is in the reciprocal axes of the conventional cell."]}, "run_times": {"relaxation_and_ground_state": ["The learned potential PET-MAD, first guess at the structure, which DFT may not use (13 atoms): 11 s on 4 vCPUs (Intel Xeon).", "r²SCAN single point, 3 runs (13 atoms): from 4 s (30 k-points) to 29 s (192 k-points) on 4 vCPUs (AMD EPYC), summing to 41 s.", "r²SCAN relaxation (13 atoms, 48 k-points, 5 steps): 9 s on 4 vCPUs (AMD EPYC).", "r²SCAN single point with band energies (13 atoms, 48 k-points, bands at 78 k-points): 5 s on 16 vCPUs (AMD EPYC).", "r²SCAN single point with band energies, 4 runs (13 atoms, 48 k-points): from 6 s to 7 s (both of those: bands at 10 k-points) on 4 vCPUs (AMD EPYC), summing to 27 s.", "r²SCAN+SOC single point with band energies (13 atoms, 30 k-points, bands at 13 k-points): 6 s on 16 vCPUs (AMD EPYC).", "Together these used 8.8 vCPU-minutes."]}}